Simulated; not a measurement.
{"formula": "YAcPuO6", "space_group": "P-31c", "property": "Bader charges", "method": {"name": "r²SCAN+U (U = 1 eV on Pu), with Bader's analysis of the density", "program": "our DFT code", "known_error": "In our tests on over 100 crystals, our DFT code's and VASP's mean charges of an element differed by 0.01 e in the median, and by about 0.3 e at most, in perchlorates, where our DFT code's match a calculation with all the electrons."}, "notes": ["A Bader charge is not an oxidation state: in a salt it's usually smaller, and in an alloy it also counts how the atoms share the space.", "Our own script averages the atoms' charges, and gives any maximum of the density on a bond between two like atoms of a non-metal or metalloid to those atoms.", "The values leave out spin–orbit coupling.", "The remaining notes are on the crystal's structure and ground state.", "With spin–orbit coupling a gap in r²SCAN+U is usually too narrow, so it needn't be nearer the real one than the gap without.", "r²SCAN+U can choose the wrong magnetic order, or give one to a crystal that really has none."], "caution": "The crystal's structure or ground state is in some doubt; see the notes after the results.", "structure": {"cell": {"a": 5.788, "c": 10.296}, "sites": [["Y", "2c", "1/3", "2/3", 0.25], ["Ac", "2b", 0, 0, 0], ["Pu", "2d", "2/3", "1/3", 0.25], ["O", "12i", 0.0251, 0.3752, 0.641]], "relaxed_in": "r²SCAN+U (U = 1 eV on Pu)", "starting_structure": "a calculated one from the Alexandria database"}, "values": {"mean_charges_e": {"Y": 2.22, "Ac": 2.39, "Pu": 2.66, "O": -1.21}, "mean_basin_volumes_Å3": {"Y": 12.8, "Ac": 23.4, "Pu": 13.9, "O": 16.5}}, "ground_state": {"method": "r²SCAN+U", "program": "our DFT code", "energy_above_hull_meV_per_atom": 105, "magnetic_order": "ferromagnetic", "kind_of_order_is_decided_in_this_method": false}, "notes_on_the_results": {"notes": ["The remaining notes are on the crystal's structure and ground state.", "The ground state's moments on plutonium are the spins alone, without the orbital moments that spin–orbit coupling brings. The real moments on plutonium, and their order, may be quite different, or they may vanish.", "The magnetic order is undecided, since the lowest states are too close to rank with confidence."]}, "run_times": {"this_property": ["Our DFT code, r²SCAN+U single point with Bader charges (18 atoms, 196 k-points, spin-polarised): 42 s on 16 vCPUs (Intel Xeon)."]}}